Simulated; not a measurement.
{"formula": "Ba4Ga4SnSe12", "space_group": "P-42_1c", "property": "relaxed structure and ground state", "method": {"name": "PBE", "program": "VASP 6.6.1", "in_general": "The crystal is relaxed with density functional theory in VASP, a plane-wave PAW code, using PBE, a GGA functional, with spin. DFT starts from a learned potential's guess (PET-MAD or PET-OMat) where that lies near the starting structure, and from the starting structure too where the guess goes far. A few collinear magnetic orders are tried wherever a moment survives, and the relaxation keeps the starting symmetry unless such an order lowers it. All this is at 0 K, for perfectly ordered crystals, without zero-point energy, spin–orbit coupling, a Hubbard U or long-range dispersion forces. VASP gives the energies, forces and stresses, and our own optimiser moves the atoms and the cell, with the stress corrected for the finite cutoff."}, "values": {"volume_Å3_per_atom": 30.28, "density_g_per_cm3": 4.95, "formation_energy_eV_per_atom": -1.189, "band_gap_eV": 1.32, "least_direct_gap_eV": 1.32, "magnetic_order": "none"}, "structure": {"cell": {"a": 13.932, "c": 6.551}, "sites": [["Ba", "8e", 0.0189, 0.3075, 0.4565], ["Ga", "8e", 0.1422, 0.7554, 0.956], ["Sn", "2a", 0, 0, 0], ["Se", "8e", 0.0141, 0.6408, 0.9585], ["Se", "8e", 0.0941, 0.8939, 0.7467], ["Se", "8e", 0.1934, 0.7922, 0.3046]], "relaxed_in": "PBE", "starting_structure": "a measured one from the Crystallography Open Database", "before_relaxation": {"space_group": "P-42_1c", "cell": {"a": 13.607, "c": 6.509}, "sites": [["Ba", "8e", 0.0213, 0.3015, 0.4539], ["Ga", "8e", 0.1412, 0.7594, 0.9468], ["Sn", "2a", 0, 0, 0], ["Se", "8e", 0.0125, 0.6402, 0.9571], ["Se", "8e", 0.0877, 0.899, 0.7508], ["Se", "8e", 0.1962, 0.793, 0.2931]]}}, "measured": ["Measured at 153 K: a = 13.607 Å and c = 6.509 Å (Yin et al., Dalton Transactions, 2014; COD 7033349). The relaxed volume is 5.5% larger. In the measured cell, the relaxed fractional coordinates put every atom within 0.12 Å of its measured place. One Sn atom's 4 nearest Se in the measured crystal lie at a mean of 2.44 Å, and in the relaxed one the same atoms lie at a mean of 2.58 Å. Either the calculation or the measurement may be at fault, since published coordinates are often much less sure than the cell."], "notes_on_the_results": {"notes": ["Relaxed Ba₄Ga₄SnSe₁₂: space group P-42_1c, 42 atoms in the primitive cell, 30.28 Å³ per atom, 4.95 g/cm³", "Neighbours: Ba has 8 Se at 3.34 to 3.74 Å [1 more Se at 4.36 Å]. Ga has 4 Se at 2.39 to 2.47 Å [GaSe₄ tetrahedron, angles 102 to 116°]. Sn has 4 Se at 2.58 Å [SnSe₄ tetrahedron, angles 100 to 114°]. Se1 has 1 Ga at 2.39 Å and 4 Ba (2 at 3.34, 1 at 3.37 and 1 at 3.40 Å). Se2 has 1 Ga at 2.46 Å, 1 Sn at 2.58 Å (Ga–Se–Sn 103°) and 2 Ba at 3.48 and 3.74 Å. Se3 has 2 Ga at 2.45 and 2.47 Å (107° apart) and 2 Ba at 3.42 and 3.45 Å. The shortest Ba–Ga distance is 3.89 Å, Ga–Sn 3.95 Å and Ga–Ga 3.96 Å.", "Formation energy: −1.189 eV per atom, from bcc Ba (space group Im-3m), α-Ga (space group Cmce), grey Sn (space group Fd-3m) and trigonal Se (space group P3_121).", "Magnetism: no moments survive from a start with parallel spins.", "Band gap (PBE): 1.32 eV, direct, at Γ."]}, "run_times": {"this_calculation": ["The learned potential PET-MAD, first guess at the structure, which DFT may not use (42 atoms): 18 s on 4 vCPUs (AMD EPYC).", "VASP, PBE single point, 2 runs (42 atoms): 5.1 min (4 k-points, spin-polarised, light settings) and 5.6 min (24 k-points) on 32 vCPUs.", "The learned potential PET-OMat, finite-difference Hessian to precondition DFT's relaxation (42 atoms): 11 s on 4 vCPUs (Intel Xeon).", "VASP, PBE relaxation (42 atoms, 4 k-points, 4 steps): 11 min on 32 vCPUs (AMD EPYC).", "VASP, PBE single point with band energies (42 atoms, 8 k-points, bands at 51 k-points): 30 min on 32 vCPUs (Intel Xeon).", "Together these used 28 vCPU-hours."]}}